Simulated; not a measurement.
{"formula": "Ni6RuPt5", "space_group": "Immm", "property": "electric field gradients and quadrupole couplings", "method": {"name": "r²SCAN", "program": "our DFT code", "known_error": "These runs use our DFT code's usual PAW data, as the ground state did."}, "notes": ["The gradients are for atoms at rest. Vzz is the tensor's principal value of largest size. A coupling is the size of eQVzz/h, for the isotope's tabulated quadrupole moment Q (Stone, IAEA, INDC(NDS)-0833, 2021). A site's number counts its element's sites in the structure's order.", "Spin–orbit coupling is left out, which can move the gradients at and beside Pt. In our tests it moved some heavy elements' by next to nothing, and Bi's in Bi₂Se₃ by over half.", "The gradients are those of the magnetic state, whose order, uneven filling of the orbitals or slight distortion can give a site a gradient or an asymmetry that the structure's symmetry forbids. Where it makes a site's atoms differ, the largest is given. An NQR line leaves out the hyperfine field of that order, which would split it.", "The remaining notes are on the crystal's structure and ground state.", "The magnetic orders were compared without spin–orbit coupling, which is strong on Ru, and can change which is lowest.", "r²SCAN can give a metal moments that are too large, or that the real one lacks, and can choose the wrong order."], "caution": "Some of these results are doubtful; see the notes after them.", "values": {"sites": {"Ni1": {"Vzz_1e21_V_per_m2": -2.69, "asymmetry": 0.13, "isotope": "61Ni", "quadrupole_coupling_size_MHz": 10.5, "highest_NQR_line_MHz": 5.28}, "Ni2": {"Vzz_1e21_V_per_m2": -1.47, "asymmetry": 0.23, "isotope": "61Ni", "quadrupole_coupling_size_MHz": 5.77, "highest_NQR_line_MHz": 2.91}, "Ru": {"Vzz_1e21_V_per_m2": 2.28, "asymmetry": 0.03, "isotope": "101Ru", "quadrupole_coupling_size_MHz": 25.3, "highest_NQR_line_MHz": 7.59}, "Pt1": {"Vzz_1e21_V_per_m2": 5.2, "asymmetry": 0.37, "Vzz_axis": "along b"}, "Pt2": {"Vzz_1e21_V_per_m2": 3.9, "asymmetry": 0.36, "Vzz_axis": "along b"}, "Pt3": {"Vzz_1e21_V_per_m2": 5.44, "asymmetry": 0.15, "Vzz_axis": "along b"}}}, "structure": {"cell": {"a": 3.809, "b": 7.183, "c": 11.433}, "sites": [["Ni", "4g", 0, 0.2466, 0], ["Ni", "8l", 0, 0.2516, 0.3339], ["Ru", "2b", 0, 0.5, 0.5], ["Pt", "2c", 0.5, 0.5, 0], ["Pt", "4i", 0, 0, 0.1639], ["Pt", "4j", 0.5, 0, 0.3344]], "relaxed_in": "r²SCAN", "starting_structure": "a calculated one from the Alexandria database"}, "ground_state": {"method": "r²SCAN", "program": "our DFT code", "energy_above_hull_meV_per_atom": 43, "magnetic_order": "ferromagnetic"}, "notes_on_the_results": {"notes": ["At Pt2, a coarser mesh of k-points changes the gradient by 7%.", "By Löwdin's projections in our DFT code, Pt1's d orbitals hold 9.03 electrons, and dxy + dx²−y² − (dxz + dyz)/2 − dz² is −0.09, with z along the axis of Vzz; Pt2's d orbitals hold 9.01 electrons, and dxy + dx²−y² − (dxz + dyz)/2 − dz² is −0.10, with z along the axis of Vzz; Pt3's d orbitals hold 9.04 electrons, and dxy + dx²−y² − (dxz + dyz)/2 − dz² is −0.08, with z along the axis of Vzz. These counts move charge from anions to cations, so they compare only between sites with like neighbours, and to about 0.03 electron. A positive imbalance makes Vzz more positive, but uneven p orbitals, which aren't counted, often outweigh it.", "The gradient at Pt1, Pt2 and Pt3 is what is left of large parts that cancel.", "The gradient at Ni1 and Ni2 is less sure than the known error says. In our repeats of gradients over 0.3 × 10²¹ V/m² that passed our other checks, our DFT code's and VASP's sizes differed by over a quarter at 17 of 48 sites of Ni, against 4% of the sites of most other elements.", "At Ni1, Ni2 and Ru, a coarser mesh of k-points may change the gradient by up to a quarter, or by 0.04 × 10²¹ V/m² where it is small.", "We haven't compared a gradient at Pt1, Pt2 and Pt3 with measurement, so the known error doesn't cover it."]}, "run_times": {"this_property": ["Our DFT code, r²SCAN single point with electric field gradients (12 atoms, 1,152 k-points, spin-polarised): 1.7 min on 16 vCPUs (Intel Xeon).", "Our DFT code, r²SCAN single point with electric field gradients on a coarser k-mesh as a check (12 atoms, 540 k-points, spin-polarised): 2.6 min on 4 vCPUs (Intel Xeon).", "Our DFT code, r²SCAN single point (12 atoms, 768 k-points, spin-polarised): 2.2 min on 16 vCPUs (Intel Xeon).", "Together these used 72 vCPU-minutes."]}}